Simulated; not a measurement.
{"formula": "HoTi2Ga4", "space_group": "I4/mmm", "property": "Bader charges", "method": {"name": "r²SCAN, with Bader's analysis of the density", "program": "our DFT code", "known_error": "In our tests on ten compounds of lanthanides with 4f in the core, our DFT code's charge on the lanthanide was 0.03 to 0.08 e higher than VASP's, and no other element's differed by more."}, "notes": ["A Bader charge is not an oxidation state: in a salt it's usually smaller, and in an alloy it also counts how the atoms share the space.", "Our own script averages the atoms' charges, and gives any maximum of the density on a bond between two like atoms of a non-metal or metalloid to those atoms.", "Electrons between the atoms, as in an electride, count as an atom's unless the density has a maximum there.", "The remaining notes are on the crystal's structure and ground state.", "Ho is calculated as trivalent, with its 4f electrons held in the core, so their moment and levels are left out. Its PAW file is pslibrary's, regenerated with an added f projector that was set by agreement with VASP.", "r²SCAN can give a metal moments that are too large, or that the real one lacks, and can choose the wrong order."], "structure": {"cell": {"a": 6.659, "c": 5.534}, "sites": [["Ho", "2a", 0, 0, 0], ["Ti", "4d", 0, 0.5, 0.25], ["Ga", "8h", 0.3053, 0.3053, 0]], "relaxed_in": "r²SCAN", "starting_structure": "a calculated one from the Materials Project"}, "values": {"mean_charges_e": {"Ho": 1.48, "Ti": 1.04, "Ga": -0.89}, "mean_basin_volumes_Å3": {"Ho": 16.6, "Ti": 12.3, "Ga": 20.3}}, "ground_state": {"method": "r²SCAN", "program": "our DFT code", "energy_above_hull_meV_per_atom": 13, "magnetic_order_without_4f_moments": "antiferromagnetic"}, "run_times": {"this_property": ["Our DFT code, r²SCAN single point with Bader charges (14 atoms, 360 k-points, spin-polarised): 38 s on 16 vCPUs (AMD EPYC)."]}}